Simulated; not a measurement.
{"formula": "Na3Sc2V3O12", "space_group": "Ia-3d", "property": "orbital make-up of the electronic states", "method": {"name": "r²SCAN, with Löwdin's projections of the states", "program": "our DFT code", "known_error": "In our tests on 61 crystals, our DFT code and VASP agreed within 0.05 eV on a centre and 1 point on a share nine times in ten, but another choice of orbitals often changes a share by 10 to 60% of itself, and typically moves a centre by 0.1 eV, or by 0.3 for an early metal's d and 0.7 for a metal's p."}, "notes": ["Our DFT code projects the states on free atoms' orbitals, made orthogonal by Löwdin's method, and our own script averages over energy, so counts and shares are approximate.", "A shell's centre is the mean energy of the middle 80% of its filled states, over all its element's atoms, and its marks are the means around their 10% and 90% points. Its count includes its share of the bonds, so a formally empty shell has one too.", "What a shell has below the lowest energy that is counted, as in the 2s bands of N, O and F, is left out, so its count can be short.", "Energies are from the valence-band top, and states are counted down to −12 eV. A shell may have gaps between its marks, so its centre is a mean and needn't be a level. Weight in a distant band can pull a mark far out, and the centre too.", "The shares of the highest filled and the lowest empty state are means over any states that are degenerate with them. Those within 0.3 eV can differ, since a flatter band nearby can outweigh that state.", "The rest of the states lies in shells that aren't named, such as most elements' outer s, or in no orbital, as between the atoms. Most metals' empty p shells aren't projected on, so their neighbours' counts and shares take in part of that weight.", "The d shell of Sc is wide enough to take in part of the neighbours' states, so its weight in the filled states can be too high.", "The remaining notes are on the crystal's structure and ground state.", "In a chromate or an alkali metal's vanadate, the gap in r²SCAN can be too wide, as four were by 15 to 23% in our tests."], "values": {"filled_shells": {"Sc 3d": {"electrons_per_atom": 1.1, "centre_eV": -2.56, "lower_mark_eV": -3.5, "upper_mark_eV": -0.8}, "V 3d": {"electrons_per_atom": 2.9, "centre_eV": -3.0, "lower_mark_eV": -3.6, "upper_mark_eV": -1.8}, "O 2p": {"electrons_per_atom": 4.9, "centre_eV": -1.86, "lower_mark_eV": -3.4, "upper_mark_eV": -0.3}}, "shares_within_0.3_eV_of_the_valence_band_top_percent": {"O 2p": 96, "V 3d": 1, "Sc 3d": 1, "the rest": 1}, "shares_within_0.3_eV_of_the_conduction_band_bottom_percent": {"V 3d": 68, "O 2p": 17, "Sc 3d": 11, "the rest": 4}, "shares_of_the_highest_filled_state_percent": {"O 2p": 99, "the rest": 1}, "shares_of_the_lowest_empty_state_percent": {"V 3d": 71, "Sc 3d": 14, "O 2p": 12, "the rest": 4}}, "structure": {"cell": {"a": 12.572}, "sites": [["Na", "24c", 0.125, 0, 0.25], ["Sc", "16a", 0, 0, 0], ["V", "24d", 0.375, 0, 0.25], ["O", "96h", 0.041, 0.0487, 0.6543]], "relaxed_in": "r²SCAN", "starting_structure": "a calculated one from the Materials Project"}, "ground_state": {"method": "r²SCAN", "program": "our DFT code", "energy_above_hull_meV_per_atom": 0, "magnetic_order": "none"}, "run_times": {"this_property": ["Our DFT code, r²SCAN single point with density of states (80 atoms, 3×3×3 k-mesh, 7×7×7 k-mesh for the density of states): 3.5 min on 16 vCPUs (Intel Xeon)."]}}